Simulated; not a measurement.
{"formula": "Ca5CuAg2", "space_group": "Pbam", "property": "optical response and colour of a metal", "method": {"name": "r²SCAN", "program": "dft", "known_error": "In our tests on 21 metals, its reflectance near 633 nm missed the measured one by 4 percentage points in the median, but by 19 to 28 in copper, TiN and AuAl₂, and in an earlier test by 38 in VN."}, "notes": ["The spectrum is that of independent particles, without local fields or spin–orbit coupling. The free electrons' damping isn't calculated, but taken as 0.1 eV. The transitions between bands are smeared by 0.1 eV, and their lifetimes, which would smooth peaks and dips, are left out.", "A reflectance is a flat surface's at normal incidence, and the colour is that of its mirror reflection in daylight. They and ε are means over polarisations. The film is free-standing and has that mean ε, and the sunlight is AM1.5G. The sphere is far smaller than the wavelength, and a value for a range is a mean over photon energy.", "r²SCAN puts the filled d bands of Ag too high, so any transitions from them begin too low, in a true metal by some tenths of an eV.", "The lowest plasmon is taken as the first energy at which ε₁ rises through zero with an ε₂ under 2, or under 5 if that zero is sharp. The strongest peak of energy loss can lie far higher. Over 8 eV ε₁ often grazes zero, so the plasmon can be many eV wide, and another zero could have counted. Its energy hasn't been tested against measurement."], "values": {"unscreened_plasma_energy_of_free_electrons_eV": 3.22, "least_unscreened_plasma_energy_over_polarisations_eV": 2.93, "polarisation_of_plasmon_and_onset": "along c", "lowest_plasmon_eV": 10.0, "interband_onset_eV": null, "reflectance_percent": {"450 nm": 65, "550 nm": 76, "633 nm": 76, "650 nm": 75}, "permittivity_at_633_nm": {"ε1": -12, "ε2": 7.7}, "interband_ε2": {"0.5 eV": 67, "0.75 eV": 44, "1 eV": 33, "1.25 eV": 25, "1.5 eV": 17, "2 eV": 7.0, "3 eV": 2.5, "5 eV": 2.6}, "plasmonic_quality_−ε1/ε2_at_633_nm": 1.6, "colour_CIELAB": {"L*": 89, "a*": -2, "b*": 8, "C*": 8}, "sunlight_absorbed_by_an_opaque_piece_percent": 27, "daylight_through_a_10_nm_film_percent": 51, "width_of_hyperbolic_range_eV": 0.0, "absorption_of_a_small_sphere_in_water_um2_per_um3": {"400 to 700 nm": 55, "700 to 1350 nm": 4.6}, "mean_interband_ε2_from_800_to_2500_nm": 35}, "structure": {"cell": {"a": 8.108, "b": 12.801, "c": 4.506}, "sites": [["Ca", "2a", 0, 0, 0], ["Ca", "4g", 0.1555, 0.298, 0], ["Ca", "4h", 0.1798, 0.5858, 0.5], ["Cu", "2c", 0, 0.5, 0], ["Ag", "4h", 0.0567, 0.8311, 0.5]], "relaxed_in": "r²SCAN", "starting_structure": "a calculated one from the Alexandria database"}, "ground_state": {"method": "r²SCAN", "program": "dft", "energy_above_hull_meV_per_atom": 57, "magnetic_order": "none"}, "notes_on_the_results": {"notes": ["The free electrons' plasma energy is 3.22 eV (2.9 along a, 3.1 along b and 3.6 along c). The plasmon is given for light polarised along c, where the crystal conducts best. That polarisation's ε₁ first rises through zero at 3.91 eV, but with an ε₂ of 2.6 that is too damped to count as a plasmon. With such a loss a zero counts only if its width is under a fifth of its energy, and this one's width is 2.90 eV. The lowest zero that is sharp, or has little loss, is the plasmon at 10.00 eV. By axis, the lowest plasmons are: 4.78 eV along a, none under 8 eV (a zero at 4.57 eV is too damped) along b and none under 8 eV (a zero at 3.91 eV is too damped) along c.", "Up to 8 eV, the mean ε₂ of the transitions between bands has a local peak of 3.1 at 5.8 eV. For light polarised along c, the ε₂ of the transitions between bands is already over 1 at 0.3 eV, the lowest energy that is looked at, so no onset is given. A clear window, in which it stays under 1 just above the plasmon, is looked for only where the plasmon lies under 5 eV.", "Between 0.5 and 5 eV, a small sphere of it in water absorbs with its most prominent peak at 2.96 eV, where its cross-section for each volume is 121 μm² per μm³ and ε is −3.2 + 2.2i for the polarisation that absorbs most. The sphere's plasmon needs ε₁ near −3.5 and a small ε₂.", "From 3.91 eV to 4.35 eV, ε₁ is negative for one polarisation and positive for another, and that is the widest of several such stretches. But to count as hyperbolic it has to be larger in size than ε₂ in both, and no such range is 0.05 eV wide. Within that stretch it comes nearest at 4.16 eV, where ε is −0.98 + 2.2i along a, −0.39 + 2.6i along b and 0.31 + 3.0i along c."]}, "run_times": {"this_property": ["r²SCAN single point with independent-particle optics (16 atoms, 144 k-points, 72-point k-mesh for the optics, 287 bands, k·p interpolation between the k-points): 65 s on 16 vCPUs (AMD EPYC)."]}}